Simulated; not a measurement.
{"formula": "Rb4LaCe3Se8", "space_group": "R-3m", "property": "band gap", "method": {"name": "HSE06, without phonons or spin–orbit coupling", "program": "dft", "known_error": "We have no test on such magnets, and in our tests on 44 magnetic insulators of 3d metals HSE06 missed the measured gap by 0.7 eV on average."}, "notes": ["Whether the gap is direct is left open, since the calculated cell is nearly 4 copies of a smaller one, whose bands it folds together.", "The remaining notes are on the crystal's structure and ground state.", "r²SCAN leaves the 4f electron of trivalent Ce at the Fermi level, which can make an insulator a metal. A partly filled 4f shell has several states in r²SCAN, and a calculation can end in one that is up to 0.1 eV per atom above the lowest.", "r²SCAN+rVV10 can choose the wrong magnetic order, or give one to a crystal that really has none."], "caution": "The crystal's structure or ground state is in some doubt; see the notes after the results.", "structure": {"cell": {"a": 8.815, "c": 23.611}, "sites": [["Rb", "3a", 0, 0, 0], ["Rb", "9e", 0.5, 0, 0], ["La", "3b", 0, 0, 0.5], ["Ce", "9d", 0.5, 0, 0.5], ["Se", "6c", 0, 0, 0.2341], ["Se", "18h", 0.1655, 0.8345, 0.0988]], "relaxed_in": "r²SCAN+rVV10", "starting_structure": "a calculated one from the Alexandria database"}, "values": {"band_gap_eV": 3.0, "gap_type": null, "least_direct_gap_eV": null}, "ground_state": {"method": "r²SCAN+rVV10", "program": "dft", "energy_above_hull_meV_per_atom": 0, "band_gap_eV": 0.98, "magnetic_order": "ferrimagnetic", "kind_of_order_is_decided_in_this_method": false}, "notes_on_the_results": {"notes": ["The remaining notes are on the crystal's structure and ground state.", "The magnetic order is undecided, since the lowest states are too close to rank with confidence."]}, "run_times": {"this_property": ["HSE06 single point with band energies, with its SCF unconverged (16 atoms, 16 k-points, bands at 3 k-points, spin-polarised): 78 s on 16 vCPUs (AMD EPYC).", "HSE06 single point with band energies (16 atoms, 16 k-points, bands at 3 k-points, spin-polarised): 9.2 min on 16 vCPUs (AMD EPYC).", "Together these used 2.8 vCPU-hours."]}}